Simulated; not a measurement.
{"formula": "Na3Cr2MoO6", "space_group": "C2/m", "property": "refractive index and optical absorption", "method": {"name": "r²SCAN+U by independent particles, moved to HSE06's gap, without excitons, local fields, phonons or spin–orbit coupling", "program": "dft", "known_error": "We have no test on magnets, and in our tests on 54 other crystals with direct gaps over 1.2 eV, it missed the refractive index measured below the gap by 3% on average."}, "notes": ["In a magnet one shift for all transitions is crude, and those within an ion's own shell, which colour many such crystals, are missing.", "The onsets share the error of HSE06's gap. In our tests on 44 magnetic insulators of 3d metals, HSE06 missed the measured gap, mostly an edge of absorption, by 0.7 eV on average, and was usually too wide.", "Coordinates of k are in the reciprocal axes of the conventional cell.", "The remaining notes are on the crystal's structure and ground state.", "The gap in r²SCAN+U may be too narrow, but a U on Mo or W can also open a gap in a crystal that is really a metal.", "r²SCAN+U can choose the wrong magnetic order, or give one to a crystal that really has none."], "caution": "Some of these results are doubtful; see the notes after them.", "structure": {"cell": {"a": 5.265, "b": 9.122, "c": 5.616, "beta": 108.25}, "sites": [["Na", "2a", 0, 0, 0], ["Na", "4g", 0, 0.3336, 0], ["Cr", "4h", 0, 0.1668, 0.5], ["Mo", "2d", 0, 0.5, 0.5], ["O", "4i", 0.2181, 0, 0.7038], ["O", "8j", 0.2426, 0.325, 0.7028]], "relaxed_in": "r²SCAN+U (U = 1 eV on Cr and 2.7 eV on Mo)", "starting_structure": "a calculated one from the Alexandria database"}, "values": {"refractive_index_at_long_wavelengths": 2.02, "electronic_permittivity": 4.07, "refractive_index_at_589_nm": 2.07, "refractive_index_at_589_nm_by_polarisation": {"perpendicular to the ab plane": 1.94, "along b": 2.14, "along a": 2.14}, "birefringence_at_long_wavelengths": 0.17, "birefringence_at_589_nm": 0.196, "abbe_number": 26, "onset_of_direct_absorption_at_1_per_μm_eV": 4.15, "onset_above_band_gap_eV": 1.01, "onset_of_direct_absorption_at_10_per_μm_eV": 4.56, "direct_absorption_at_589_nm_per_μm": 0, "efficiency_of_an_ideal_solar_cell_0.5_μm_thick_by_direct_absorption_percent": 0.0}, "ground_state": {"method": "r²SCAN+U", "program": "dft", "energy_above_hull_meV_per_atom": 5, "magnetic_order": "ferrimagnetic", "kind_of_order_is_decided_in_this_method": false}, "notes_on_the_results": {"notes": ["Every transition is moved up by 0.75 eV, which makes the least direct gap 4.07 eV, as in HSE06. The band gap in HSE06 is 3.14 eV, and without a phonon or the flip of a spin nothing is absorbed between the two.", "The transition across r²SCAN+U's least direct gap, at a point near k = (0.2, 1, 0.33), is weak: its Kane energy 2|p|²/m is 0.03 eV, as a mean over polarisations. The first transition at that point whose mean Kane energy is 1 eV or more lies 2.21 eV higher.", "The polarisations' onsets lie close together: their spread, from where one reaches 1 per μm to where all do, is 0.05 eV.", "Up to 11 eV, the mean ε₂, smoothed by 0.1 eV, has peaks of 2.9 at 4.8 eV, 5.9 at 7.4 eV and 6.7 at 9.0 eV.", "Sunlight (AM1.5G) offers 1.2 mA/cm² above the band gap of 3.14 eV, of which a film 500 nm thick on a mirror, with no reflection at its front, absorbs 0.0 by direct transitions. With only the radiative loss of a perfect absorber with that gap, a film's efficiency would be 0.0%.", "HSE06 can hold up moments and open a false gap in a compound of a 4d or 5d metal that is really a metal, as many ruthenates and molybdates are.", "The remaining notes are on the crystal's structure and ground state.", "The magnetic order is undecided, since the lowest states are too close to rank with confidence.", "The gap depends on the order: in r²SCAN+U and on the same k-points, another state, with opposed spins and no net moment, has a gap that is 0.18 eV wider."]}, "run_times": {"this_property": ["HSE06 single point with band energies (12 atoms, 4×4×4 k-mesh, bands at 4 k-points, spin-polarised): 35 s on 16 vCPUs (Intel Xeon).", "PBEsol+U single point (12 atoms, 3×3×3 k-mesh, spin-polarised): 9 s on 4 vCPUs (Intel Xeon).", "HSE06 single point (12 atoms, 4×4×4 k-mesh, spin-polarised): 15 s on 16 vCPUs (AMD EPYC).", "r²SCAN+U single point with independent-particle optics (12 atoms, 288 k-points, 100 bands, k·p interpolation between the k-points, spin-polarised): 42 s on 16 vCPUs (Intel Xeon).", "r²SCAN+U single point with independent-particle optics (12 atoms, 288 k-points, 1 k-point for the optics, 33 empty bands, spin-polarised): 27 s on 16 vCPUs (Intel Xeon).", "Together these used 32 vCPU-minutes."]}}